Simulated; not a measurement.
{"formula": "Ti3O5(OH)2", "space_group": "C2/m", "property": "Seebeck coefficient against doping and temperature", "of": {"carriers": "electrons"}, "method": {"name": "Boltzmann equation at a constant relaxation time, on r²SCAN's bands with spin–orbit coupling and without rVV10", "program": "The DFT code and BoltzTraP2 26.3.1", "known_error": "In our only tests with gaps over 1 eV in r²SCAN, on three oxides and TiCoSb, whose gaps reach 2.2 eV, it fell short of all 14 measured coefficients, typically by a third. Our checks add no k-points between the lines that a note describes, so a value can occasionally be off by several times what they show, above all where many bands cross near an edge, as in a supercell."}, "notes": ["Each mass is that of one parabolic band with as many electrons and the same conductivity or Seebeck coefficient.", "While one sign of carrier conducts, the coefficient depends on how the relaxation time changes with energy, and not on its length. The second set of values has scattering in proportion to the density of states, which in doped crystals missed measurements by more, nearly always falling short, and sometimes had the wrong sign.", "The highest power factor is sought among the dopings of 10¹⁷ to 10²¹ per cm³ that give the coefficient the carriers' own sign, and leave the Fermi level within 0.5 eV of the gap.", "Doping only moves the Fermi level in the static crystal's bands, which is crude at 10²¹ per cm³. Phonon drag and polarons are left out, and whether the crystal can be so doped or so heated isn't calculated.", "The remaining notes are on the crystal's structure and ground state.", "In a wide-gap oxide of Ti, V, Nb, Ta, Mo or W, the gap in r²SCAN+rVV10 is typically 0 to 15% below the measured edge of absorption, by our tests."], "caution": "Some of these results are doubtful; see the notes after them.", "values": {"net_doping_per_cm3": [1e+18, 1e+19, 1e+20, 1e+21], "seebeck_coefficient_microvolt_per_K": {"300 K": [-692, -494, -294, -95], "600 K": [-744, -545, -346, -148], "900 K": [-779, -581, -382, -185]}, "seebeck_coefficient_with_scattering_by_density_of_states_microvolt_per_K": {"300 K": [-705, -507, -306, -75], "600 K": [-727, -529, -329, -120], "900 K": [-752, -554, -355, -152]}, "seebeck_coefficient_by_axis_microvolt_per_K": {"best conducting": {"300 K": [-692, -493, -293, -92], "600 K": [-741, -543, -344, -145], "900 K": [-775, -576, -378, -180]}, "second": {"300 K": [-794, -598, -421, -236], "600 K": [-851, -652, -452, -230], "900 K": [-885, -686, -487, -285]}, "third": {"300 K": [-644, -443, -231, -40], "600 K": [-754, -556, -364, -244], "900 K": [-895, -697, -502, -328]}}, "conductivity_over_relaxation_time_1e18_per_ohm_m_s": {"300 K": [0.0088, 0.088, 0.88, 8.6], "600 K": [0.0079, 0.079, 0.79, 7.4], "900 K": [0.0062, 0.061, 0.61, 5.5]}, "conductivity_over_relaxation_time_by_axis_1e18_per_ohm_m_s": {"best conducting": {"300 K": [0.026, 0.26, 2.6, 25], "600 K": [0.023, 0.23, 2.3, 21], "900 K": [0.018, 0.18, 1.8, 16]}, "second": {"300 K": [0.00022, 0.0022, 0.022, 0.5], "600 K": [0.00053, 0.0053, 0.055, 0.72], "900 K": [0.00067, 0.0067, 0.068, 0.73]}, "third": {"300 K": [0.00015, 0.0015, 0.013, 0.052], "600 K": [8.9e-05, 0.00089, 0.0086, 0.071], "900 K": [9.6e-05, 0.00096, 0.0095, 0.097]}}, "fermi_level_above_the_conduction_band_bottom_eV": {"300 K": [-0.16, -0.1, -0.04, 0.06], "600 K": [-0.35, -0.23, -0.11, 0.03], "900 K": [-0.57, -0.4, -0.21, -0.02]}, "conductivity_mass_in_electron_masses": {"300 K": [3.2, 3.2, 3.2, 3.3], "600 K": [3.5, 3.6, 3.6, 3.8], "900 K": [4.6, 4.6, 4.6, 5.1]}, "seebeck_mass_in_electron_masses": {"300 K": [4.7, 4.6, 4.5, 3.4], "600 K": [3.5, 3.5, 3.4, 3.0], "900 K": [3.0, 3.0, 3.0, 2.8]}, "highest_power_factor_over_relaxation_time_1e10_W_per_m_K2_s": {"300 K": 10, "600 K": 17, "900 K": 19}, "doping_at_that_power_factor_per_cm3": {"300 K": 4e+20, "600 K": 7e+20, "900 K": 1e+21}, "seebeck_coefficient_at_that_power_factor_microvolt_per_K": {"300 K": -179, "600 K": -181, "900 K": -188}, "gap_of_these_bands_eV": 3.54}, "structure": {"cell": {"a": 15.793, "b": 3.724, "c": 9.412, "beta": 98.29}, "sites": [["Ti", "4i", 0.1229, 0, 0.349], ["Ti", "4i", 0.1736, 0, 0.0172], ["Ti", "4i", 0.2286, 0, 0.7162], ["O", "4i", 0.0131, 0, 0.3581], ["O", "4i", 0.0779, 0, 0.1165], ["O", "4i", 0.133, 0, 0.8322], ["O", "4i", 0.1695, 0, 0.545], ["O", "4i", 0.2393, 0, 0.244], ["O", "4i", 0.2936, 0, 0.9545], ["O", "4i", 0.3467, 0, 0.6699], ["H", "4i", 0.0163, 0, 0.104], ["H", "4i", 0.044, 0, 0.6983]], "relaxed_in": "r²SCAN+rVV10", "starting_structure": "a calculated one from the Materials Project"}, "ground_state": {"method": "r²SCAN+rVV10", "program": "dft", "energy_above_hull_meV_per_atom": 89, "magnetic_order": "none"}, "notes_on_the_results": {"notes": ["The bands have a gap of 3.54 eV, against a gap of 3.54 eV without spin–orbit coupling.", "Within 0.3 eV of their bottom, the conduction bands have minima at the zone-boundary point k = (1, 0, 0) (one valley), at Γ (one valley, 0.09 eV higher), at a point near k = (0.82, 0.38, 0.35) (2 valleys, 0.24 eV higher), at a point near k = (0, 0.39, 0.5) (2 valleys, 0.27 eV higher) and further off at other points. Here k is in the reciprocal axes of the conventional cell. Valleys with a barrier of under 15 meV between them count as one. Where two bands cross, the interpolation can make the crossing look like a valley.", "The sums count the calculated bands' states within 1.2 eV of the band edges, with BoltzTraP2's limit on the Fermi function's argument (fd._FD_XMAX) set to 60. For the second set, our script finds the mean squared velocity at each energy in bins of 0.005 meV, on up to eight randomly shifted k-meshes.", "BoltzTraP2 interpolated the bands from 279 k-points that symmetry leaves distinct, and misses further points near the edges by about 1 meV. The crystal's lattice planes lie up to 9.3 Å apart, so each k-point near a band edge was put on a line of 12 across the zone, at right angles to those planes. As a check, the sums were repeated with lines of half as many, and with a Fourier series that is smoother from one line to the next, each time with other random shifts. That changes the given tables of Seebeck coefficients and conductivities by 2% or less, with a coefficient's size taken as at least 86 μV/K and at most 500.", "The values without an axis are for grains of all orientations side by side. In so low a symmetry the axes are the conductivity's principal ones, which are found anew at each doping and temperature. It can conduct under 5% as well along the second and along the third as it does at best, so the coefficient there is of little use.", "The remaining notes are on the crystal's structure and ground state.", "Another structure of this formula, one from the Materials Project in space group Cm, lies 38 meV per atom below the crystal."]}, "run_times": {"this_property": ["r²SCAN single point (24 atoms, 36 k-points): 11 s on 4 vCPUs (AMD EPYC).", "r²SCAN single point (24 atoms, 144 k-points): 12 s on 16 vCPUs (AMD EPYC).", "r²SCAN single point with band energies, 2 runs (24 atoms, 36 k-points): 9 s (bands at 46 k-points) and 11 s (bands at 89 k-points) on 16 vCPUs (AMD EPYC).", "r²SCAN single point with band energies (24 atoms, 36 k-points, bands at 15 k-points): 11 s on 4 vCPUs (AMD EPYC).", "r²SCAN+SOC single point with band energies, 2 runs (24 atoms, 36 k-points): 41 s (bands at 43 k-points) and 73 s (bands at 101 k-points) on 16 vCPUs (Intel Xeon).", "r²SCAN+SOC single point with band energies (24 atoms, 36 k-points, bands at 181 k-points): 2.7 min on 16 vCPUs (Intel Xeon).", "BoltzTraP2, band interpolation and Boltzmann transport, 3 runs (24 atoms, 25 bands): from 29 s (144 irreducible k-points) to 33 s (279 irreducible k-points) on 4 vCPUs (AMD EPYC), summing to 92 s.", "BoltzTraP2, band interpolation and search for valleys (24 atoms, 25 bands, 104 irreducible k-points): 3 s on 4 vCPUs (AMD EPYC).", "Together these used 89 vCPU-minutes."]}}